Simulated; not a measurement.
{"formula": "Ba3Zn2Sb2As2", "space_group": "C2/m", "property": "electric field gradients and quadrupole couplings", "method": {"name": "r²SCAN+rVV10", "program": "dft", "known_error": "In our tests on 74 crystals, 83 quadrupole couplings of various elements lay typically 10% from the measured ones, and within 25% four times in five, though small ones can be far off."}, "notes": ["The gradients are for atoms at rest. Vzz is the tensor's principal value of largest size. A coupling is the size of eQVzz/h, for the isotope's tabulated quadrupole moment Q (Stone, IAEA, INDC(NDS)-0833, 2021). A site's number counts its element's sites in the structure's order.", "Spin–orbit coupling is left out, which can move the gradients at and beside Sb. In our tests it moved some heavy elements' by next to nothing, and Bi's in Bi₂Se₃ by over half."], "caution": "Some of these results are doubtful; see the notes after them.", "values": {"sites": {"Ba1": {"Vzz_1e21_V_per_m2": 7.42, "asymmetry": 0.77, "isotope": "137Ba", "quadrupole_coupling_size_MHz": 42.3, "highest_NQR_line_MHz": 23.2}, "Ba2": {"Vzz_1e21_V_per_m2": 5.37, "asymmetry": 0.4, "isotope": "137Ba", "quadrupole_coupling_size_MHz": 30.6, "highest_NQR_line_MHz": 15.7}, "Zn": {"Vzz_1e21_V_per_m2": 1.82, "asymmetry": 0.4, "isotope": "67Zn", "quadrupole_coupling_size_MHz": 5.36, "highest_NQR_line_MHz": 1.56}, "Sb": {"Vzz_1e21_V_per_m2": 36.0, "asymmetry": 0.52, "isotope": "121Sb", "quadrupole_coupling_size_MHz": 473, "highest_NQR_line_MHz": 136}, "As": {"Vzz_1e21_V_per_m2": 5.96, "asymmetry": 0.93, "Vzz_axis": "along b", "isotope": "75As", "quadrupole_coupling_size_MHz": 44.8, "highest_NQR_line_MHz": 25.4}}}, "structure": {"cell": {"a": 17.066, "b": 4.557, "c": 7.674, "beta": 113.27}, "sites": [["Ba", "2a", 0, 0, 0], ["Ba", "4i", 0.1534, 0, 0.5946], ["Zn", "4i", 0.326, 0, 0.0356], ["Sb", "4i", 0.4917, 0, 0.3117], ["As", "4i", 0.2065, 0, 0.157]], "relaxed_in": "r²SCAN+rVV10", "starting_structure": "a calculated one, made by putting other elements into a structure from the Materials Project or the Crystallography Open Database and relaxing it with the learned potential PET-OMat"}, "ground_state": {"method": "r²SCAN+rVV10", "program": "dft", "energy_above_hull_meV_per_atom": 44, "magnetic_order": "none"}, "notes_on_the_results": {"notes": ["By Löwdin's projections, As's p orbital along the axis of Vzz holds 1.41 electrons, and the two across it 1.44 each on average. These counts move charge from anions to cations, so they compare only between sites with like neighbours, and to about 0.03 electron. In our tests an imbalance of under 0.2 electron followed the gradient poorly.", "At Ba1, Ba2, Zn and Sb, a coarser mesh of k-points may change the gradient by up to a quarter, or by 0.04 × 10²¹ V/m² where it is small.", "Where the asymmetry is near 1, Vzz's sign and axis say little.", "The remaining notes are on the crystal's structure and ground state.", "The ground state's bands, in r²SCAN+rVV10, touch or overlap only slightly, and that functional can close a real gap."]}, "run_times": {"this_property": ["r²SCAN+rVV10 single point with electric field gradients, 2 runs (9 atoms): 28 s (784 k-points) and 62 s (1,536 k-points) on 16 vCPUs (AMD EPYC).", "r²SCAN+rVV10 single point (9 atoms, 384 k-points): 20 s on 16 vCPUs (AMD EPYC).", "Together these used 29 vCPU-minutes."]}}